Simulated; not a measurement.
{"formula": "Rb2AuHCl6", "space_group": "I4/mmm", "property": "electric field gradients and quadrupole couplings", "method": {"name": "r²SCAN+rVV10", "program": "dft", "known_error": "These runs use's own PAW data, which differ from the ground state's."}, "notes": ["The gradients are for atoms at rest. Vzz is the tensor's principal value of largest size. A coupling is the size of eQVzz/h, for the isotope's tabulated quadrupole moment Q (Stone, IAEA, INDC(NDS)-0833, 2021). A site's number counts its element's sites in the structure's order.", "Spin–orbit coupling is left out, which can move the gradients at and beside Au. In our tests it moved some heavy elements' by next to nothing, and Bi's in Bi₂Se₃ by over half.", "Our tests had no ²H.", "The remaining notes are on the crystal's structure and ground state.", "In our tests on compounds of Rh, Ir, Pd, Pt or Au with oxygen or a halogen, the gap in r²SCAN+rVV10 was typically 30 to 50% narrower than HSE06's, which may itself be too wide."], "values": {"sites": {"Rb": {"Vzz_1e21_V_per_m2": 0.32, "asymmetry": 0.0, "isotope": "87Rb", "quadrupole_coupling_size_MHz": 1.04, "highest_NQR_line_MHz": 0.521}, "Au": {"Vzz_1e21_V_per_m2": -3.62, "asymmetry": 0.0, "Vzz_axis": "along c", "isotope": "197Au", "quadrupole_coupling_size_MHz": 47.9, "highest_NQR_line_MHz": 24.0}, "H": {"Vzz_1e21_V_per_m2": 0.44, "asymmetry": 0.0, "isotope": "2H", "quadrupole_coupling_size_MHz": 0.03, "highest_NQR_line_MHz": 0.023}, "Cl1": {"Vzz_1e21_V_per_m2": 14.1, "asymmetry": 0.0, "isotope": "35Cl", "quadrupole_coupling_size_MHz": 27.8, "highest_NQR_line_MHz": 13.9}, "Cl2": {"Vzz_1e21_V_per_m2": 26.5, "asymmetry": 0.01, "isotope": "35Cl", "quadrupole_coupling_size_MHz": 52.3, "highest_NQR_line_MHz": 26.2}}}, "structure": {"cell": {"a": 7.421, "c": 9.385}, "sites": [["Rb", "4d", 0, 0.5, 0.25], ["Au", "2a", 0, 0, 0], ["H", "2b", 0, 0, 0.5], ["Cl", "4e", 0, 0, 0.3334], ["Cl", "8h", 0.2192, 0.2192, 0]], "relaxed_in": "r²SCAN+rVV10", "starting_structure": "a calculated one from the Alexandria database"}, "ground_state": {"method": "r²SCAN+rVV10", "program": "dft", "energy_above_hull_meV_per_atom": 6, "magnetic_order": "none"}, "notes_on_the_results": {"notes": ["By Löwdin's projections in the DFT code, Au's d orbitals hold 9.25 electrons, and dxy + dx²−y² − (dxz + dyz)/2 − dz² is −0.59, with z along the axis of Vzz. These counts move charge from anions to cations, so they compare only between sites with like neighbours, and to about 0.03 electron. A positive imbalance makes Vzz more positive, but uneven p orbitals, which aren't counted, often outweigh it.", "The gradient at Au is less sure than the known error says. Those of linear gold(I) were 11 to 38% too small, and those of square-planar gold(III) up to 1.9 mm/s off, most of all where the measured one is near zero."]}, "run_times": {"this_property": ["r²SCAN+rVV10 single point with electric field gradients (10 atoms, 144 k-points): 20 s on 4 vCPUs (Intel Xeon).", "r²SCAN+rVV10 single point (10 atoms, 144 k-points): 32 s on 4 vCPUs (Intel Xeon).", "Together these used 3.5 vCPU-minutes."]}}